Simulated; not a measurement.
{"formula": "Y2CBr2", "space_group": "P-3m1", "property": "refractive index and optical absorption", "method": {"name": "r²SCAN+rVV10 by independent particles, moved to HSE06's gap, without excitons, local fields, phonons or spin–orbit coupling", "program": "dft", "known_error": "In our tests on 54 crystals with direct gaps over 1.2 eV, it missed the refractive index measured below the gap by 3% on average, while Abbe numbers were about a quarter too high, and absorption near the edge was often only half the measured."}, "notes": ["Local fields would lower the index and the absorption most for light polarised perpendicular to its layers. In our tests on four layered semiconductors, that index less the one within the layers was 0.2 to 0.6 too high, so a large birefringence may be half the real one, and a small one many times too small or of the wrong sign.", "The onsets share the error of HSE06's gap. In our tests on 150 semiconductors to which it gave 1 to 4 eV, HSE06 missed the measured gap by 0.3 eV on average, and was up to about 1 eV too narrow in ionic ones.", "The remaining notes are on the crystal's structure and ground state.", "The gap in r²SCAN+rVV10 is typically 20 to 30% too narrow, by our tests."], "values": {"refractive_index_at_long_wavelengths": 2.58, "electronic_permittivity": 6.66, "refractive_index_at_589_nm": 2.55, "refractive_index_at_589_nm_by_polarisation": {"across c": 2.56, "along c": 2.64}, "birefringence_at_long_wavelengths": 0.273, "birefringence_at_589_nm": 0.074, "abbe_number": null, "onset_of_direct_absorption_at_1_per_μm_eV": 1.65, "onset_above_band_gap_eV": 0.1, "onset_of_direct_absorption_at_10_per_μm_eV": 1.7, "direct_absorption_at_589_nm_per_μm": 19, "efficiency_of_an_ideal_solar_cell_0.5_μm_thick_by_direct_absorption_percent": 27.6}, "structure": {"cell": {"a": 3.75, "c": 9.727}, "sites": [["Y", "2d", "1/3", "2/3", 0.1369], ["C", "1a", 0, 0, 0], ["Br", "2d", "1/3", "2/3", 0.6658]], "relaxed_in": "r²SCAN+rVV10", "starting_structure": "a calculated one, made by putting other elements into a structure from the Materials Project or the Crystallography Open Database and relaxing it with the learned potential PET-OMat"}, "ground_state": {"method": "r²SCAN+rVV10", "program": "dft", "energy_above_hull_meV_per_atom": 0, "magnetic_order": "none"}, "notes_on_the_results": {"notes": ["Every transition is moved up by 0.47 eV, which makes the least direct gap 1.65 eV, as in HSE06. The band gap in HSE06 is 1.54 eV, and without phonons nothing is absorbed between the two.", "The transition across r²SCAN+rVV10's least direct gap, at M, is allowed: its Kane energy 2|p|²/m is 1.04 eV, as a mean over polarisations (1.6 across c and 0.00 along c).", "Some polarisation reaches 1 per μm at 1.65 eV, and at 1.86 eV all of them do, a spread of 0.22 eV. By axis, it is first reached at 1.65 eV across c and 1.86 eV along c.", "Up to 9 eV, the mean ε₂, smoothed by 0.1 eV, has 5 peaks, of which the lowest in energy and the most prominent are 5.3 at 1.9 eV, 4.1 at 3.1 eV, 5.9 at 6.6 eV and 8.4 at 7.6 eV.", "Light of 589 nm lies above the direct gap, so the index there is the real part of a complex one, which we haven't tested and which can change fast with the wavelength. The mean index doesn't rise from 656 nm to 486, where it is 2.89 and 2.39, so it has no Abbe number.", "Sunlight (AM1.5G) offers 27.5 mA/cm² above the band gap of 1.54 eV, of which a film 500 nm thick on a mirror, with no reflection at its front, absorbs 24.2 by direct transitions. With only the radiative loss of a perfect absorber with that gap, a film's efficiency would be 27.6%."]}, "run_times": {"this_property": ["HSE06 single point with band energies (5 atoms, 144 k-points, bands at 4 k-points): 11 s on 16 vCPUs (Intel Xeon).", "r²SCAN+rVV10 single point with independent-particle optics (5 atoms, 144 k-points, 53 bands, k·p interpolation between the k-points): 26 s on 4 vCPUs (Intel Xeon).", "r²SCAN+rVV10 single point with independent-particle optics (5 atoms, 144 k-points, 1 k-point for the optics, 19 empty bands): 11 s on 4 vCPUs (Intel Xeon).", "Together these used 5.4 vCPU-minutes."]}}